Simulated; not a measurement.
{"formula": "C16H14FeN2O4S", "space_group": "P-1", "property": "Bader charges", "method": {"name": "r²SCAN+rVV10, with Bader's analysis of the density", "program": "our DFT code", "known_error": "In our tests on over 100 crystals, our DFT code's and VASP's mean charges of an element differed by 0.01 e in the median, and by about 0.3 e at most, in perchlorates, where our DFT code's match a calculation with all the electrons."}, "notes": ["Sites are numbered by element in the order of the structure's list, and are given only where an element's atoms differ by 0.05 e or more.", "A Bader charge is not an oxidation state: in a salt it's usually smaller, and in an alloy it also counts how the atoms share the space.", "Our own script averages the atoms' charges, and gives any maximum of the density on a bond between two like atoms of a non-metal or metalloid to those atoms.", "The remaining notes are on the crystal's structure and ground state.", "In a crystal of molecules, the gap in r²SCAN+rVV10 was typically 35 to 45% narrower than by G₀W₀ in our tests."], "structure": {"cell": {"a": 7.627, "b": 8.416, "c": 12.461, "alpha": 89.09, "beta": 78.57, "gamma": 80.16}, "sites": [["N", "2i", 0.1969, 0.1992, 0.0997], ["N", "2i", 0.2112, 0.5042, 0.6594], ["H", "2i", -0.0183, 0.4532, 0.3011], ["H", "2i", 0.0321, 0.5528, 0.1409], ["H", "2i", 0.0357, 0.3122, 0.585], ["H", "2i", 0.1213, 0.8572, 0.0295], ["H", "2i", 0.1667, 0.3563, 0.4571], ["H", "2i", 0.2563, 0.5547, 0.1557], ["H", "2i", 0.2258, 0.1716, 0.5216], ["H", "2i", 0.273, 0.6306, 0.3835], ["H", "2i", 0.3119, 0.499, 0.9356], ["H", "2i", 0.3173, 0.8379, 0.085], ["H", "2i", 0.3354, -0.003, 0.8604], ["H", "2i", 0.3903, 0.2698, 0.7993], ["H", "2i", 0.4227, 0.3865, 0.2703], ["H", "2i", 0.461, 0.7812, 0.4743], ["Fe", "2i", 0.0852, 0.1618, 0.2501], ["C", "2i", 0.0475, 0.8664, 0.6217], ["C", "2i", 0.0806, 0.9509, 0.1969], ["C", "2i", 0.1555, 0.4757, 0.1568], ["C", "2i", 0.1726, 0.2995, 0.5363], ["C", "2i", 0.1924, 0.9213, 0.0786], ["C", "2i", 0.2214, 0.3482, 0.0686], ["C", "2i", 0.237, 0.0746, 0.0279], ["C", "2i", 0.2945, 0.3776, 0.9604], ["C", "2i", 0.2877, 0.0819, 0.2924], ["C", "2i", 0.3076, 0.0969, 0.9184], ["C", "2i", 0.2915, 0.3768, 0.5933], ["C", "2i", 0.3097, 0.5875, 0.7089], ["C", "2i", 0.3365, 0.2503, 0.8848], ["C", "2i", 0.4189, 0.5923, 0.3717], ["C", "2i", 0.4775, 0.3234, 0.5775], ["C", "2i", 0.4984, 0.5425, 0.6931], ["O", "2i", 0.009, 0.8429, 0.2412], ["O", "2i", 0.1187, 0.4044, 0.261], ["O", "2i", 0.1395, 0.885, 0.5393], ["O", "2i", 0.4164, 0.0255, 0.3234], ["S", "2i", 0.1991, 0.749, 0.7968]], "relaxed_in": "r²SCAN+rVV10", "starting_structure": "a measured one from the Crystallography Open Database"}, "values": {"mean_charges_e": {"N": -1.34, "H": 0.11, "Fe": 1.04, "C": 0.32, "O": -1.2, "S": -0.26}, "charges_of_unlike_sites_e": {"H1": 0.62, "H2": 0.07, "H3": 0.05, "H4": 0.07, "H5": 0.05, "H6": 0.04, "H7": 0.05, "H8": 0.07, "H9": 0.09, "H10": 0.07, "H11": 0.11, "H12": 0.1, "H13": 0.09, "H14": 0.09, "C1": 1.01, "C2": 0.88, "C3": 0.53, "C4": -0.01, "C5": -0.04, "C6": 0.51, "C7": 0.49, "C8": -0.03, "C9": 0.99, "C10": -0.01, "C11": 0.54, "C12": 0.37, "C13": -0.03, "C14": -0.05, "C15": -0.01, "C16": -0.02}, "mean_basin_volumes_Å3": {"N": 12.8, "H": 6.2, "Fe": 8.3, "C": 9.8, "O": 17.9, "S": 27.6}}, "ground_state": {"method": "r²SCAN+rVV10", "program": "our DFT code", "energy_above_hull_meV_per_atom": 234, "magnetic_order": "none"}, "notes_on_the_results": {"notes": ["The basins leave out 3% of the cell, where the density is under 0.001 electrons per bohr³.", "The remaining notes are on the crystal's structure and ground state.", "Its volume ends 7% smaller than in the measured structure from which it began. The calculation leaves out thermal and zero-point expansion."]}, "run_times": {"this_property": ["Our DFT code, r²SCAN+rVV10 single point with Bader charges (76 atoms, 60 k-points): 32 s on 16 vCPUs (AMD EPYC)."]}}